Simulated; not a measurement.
{"material": "amorphous Lu₀.₈Si₀.₂O₁.₆ on GaN", "family": "amorphous insulators on GaN and silicon carbide", "design": {"channel": "GaN", "host": "Lu", "guest": "Si", "share": 0.2, "nitrogen": 0}, "what": "one cell of amorphous Lu₀.₈Si₀.₂O₁.₆", "formula": "Lu32O64Si8", "method": "Quenched from the melt with the learned potential PET-MAD, which also gave the vibrations, and relaxed with its cell in r²SCAN (our DFT code). The gap with vibrations is from one snapshot, so its difference from the gap at rest is noisy. A gap is at Γ. It passes over one filled level for every 20 anions, and up to as many empty ones that are spread over fewer than ten atoms. The optical permittivity is from r²SCAN in VASP.", "check_against_measurements": {"summary": "Barriers for holes were compared with 18 photoemission values from three groups, mostly of simple oxides on GaN. A change of insulator within one group's values was 0.63 eV off, against 1.03 eV for predicting no change, but among the metal oxides alone it was hardly better than predicting no change. Barriers for electrons failed the same check (1.6 eV off, no better than no change), and oxynitrides, the interface's own dipole and the other properties are unchecked.", "properties": {"barrier for holes": {"bar": "missed, with an error in a change of 0.63 eV, where 0.5 was allowed and predicting no change gives 1.03", "least_change_taken_as_resolved": "0.65 eV"}}, "failed": {"barrier for electrons": "an error in a change of 1.63 eV, against a bar of 0.50 and 1.60 for predicting no change"}}, "known_limit": "Against 12 measured cases on GaN and SiC, ten of this method's conduction edges were within about 0.8 eV, as often high as low. MgO's was about 3 eV too low, and that of an oxide of Al and Ti 1.5 eV too high. So a change in the barrier for electrons between insulators was no better than predicting none.", "caveats": ["By our own rule, a cell is partly crystallised if its cations' strongest Bragg peak is over half a perfect crystal's. Glassy ones have 0.15 to 0.4 of it, and some lie between.", "The hybrid's gaps of these glasses can miss those of real films by about 2 eV either way. Silica's is 9.9 eV against a measured 8.9 (Afanas'ev and Stesmans, 2000), and MgO's barriers on GaN are 2.3 eV for holes and 0.1 for electrons, against a measured 1.2 and 2.8 (Supardan and colleagues, 2019)."], "quench_ps": 14.1, "partly_crystallised": false, "density_g_cm3": 7.742, "optical_permittivity_zz": 3.292, "gap_ev": {"r2scan": 3.88, "hse06": 5.073, "dielectric_dependent_pbe0": 6.315, "dielectric_dependent_pbe0_with_vibrations": 5.98}, "cations": {"Lu": {"anions_around": 6.25, "median_bond_angstrom": 2.256}, "Si": {"anions_around": 4.0, "median_bond_angstrom": 1.632}}, "largest_force_left_ev_angstrom": 0.033, "structure_from_learned_potential": {"lattice_angstrom": [[11.368, 0.0, 0.0], [0.0, 11.368, 0.0], [0.0, 0.0, 11.368]], "sites_fractional": [["Lu", 0.602, 0.6731, 0.1433], ["Lu", 0.1961, 0.2174, 0.2017], ["O", 0.7374, 0.6071, 0.2743], ["Si", 0.7624, 0.1664, 0.7275], ["O", 0.7886, 0.188, 0.8652], ["O", 0.6389, 0.175, 0.4714], ["O", 0.0166, 0.6268, 0.2958], ["Lu", 0.5684, 0.4059, 0.6232], ["O", 0.5434, 0.7656, 0.9849], ["Si", 0.4134, 0.7514, 0.3503], ["Lu", 0.6823, 0.6358, 0.4687], ["O", 0.3322, 0.9606, 0.0147], ["Si", 0.6165, 0.9323, 0.7504], ["Lu", 0.6788, 0.4267, 0.2702], ["Lu", 0.4201, 0.1187, 0.944], ["Lu", 0.9263, 0.255, 0.2411], ["O", 0.3588, 0.545, 0.5862], ["O", 0.0261, 0.1017, 0.167], ["O", 0.9807, 0.1645, 0.4327], ["O", 0.2275, 0.7401, 0.9486], ["O", 0.8046, 0.1151, 0.2977], ["Lu", 0.1277, 0.7979, 0.6668], ["Lu", 0.6722, 0.914, 0.0003], ["O", 0.3873, 0.4529, 0.9461], ["Lu", 0.9721, 0.5076, 0.422], ["O", 0.2365, 0.8904, 0.235], ["O", 0.4127, 0.863, 0.4398], ["Lu", 0.5937, 0.9907, 0.4847], ["Si", 0.1365, 0.0692, 0.8202], ["O", 0.6828, 0.557, 0.0076], ["O", 0.3051, 0.8234, 0.703], ["O", 0.0834, 0.3353, 0.3033], ["O", 0.3075, 0.1071, 0.3084], ["O", 0.2749, 0.1012, 0.8101], ["Lu", 0.6631, 0.1418, 0.18], ["O", 0.7292, 0.8326, 0.4728], ["Lu", 0.4406, 0.719, 0.6185], ["Lu", 0.8908, 0.6727, 0.1676], ["O", 0.752, 0.8096, 0.1338], ["O", 0.5567, 0.8681, 0.6409], ["O", 0.6099, 0.4544, 0.4464], ["O", 0.9571, 0.5397, 0.0634], ["Lu", 0.4097, 0.9715, 0.1938], ["Lu", 0.032, 0.3606, 0.7497], ["O", 0.8053, 0.0406, 0.0625], ["O", 0.5456, 0.0406, 0.3079], ["O", 0.163, 0.4921, 0.4767], ["Lu", 0.1156, 0.2888, 0.478], ["O", 0.9334, 0.8505, 0.6094], ["O", 0.1464, 0.8683, 0.4965], ["O", 0.9393, 0.8698, 0.3831], ["O", 0.9723, 0.3704, 0.5731], ["O", 0.4253, 0.082, 0.5396], ["Lu", 0.2616, 0.5782, 0.8698], ["O", 0.8753, 0.6575, 0.4958], ["Lu", 0.3959, 0.4944, 0.3914], ["Lu", 0.466, 0.2087, 0.3862], ["O", 0.3231, 0.2202, 0.0682], ["O", 0.6119, 0.6057, 0.6448], ["O", 0.716, 0.2893, 0.667], ["Lu", 0.6147, 0.6456, 0.8456], ["O", 0.2953, 0.6714, 0.3463], ["O", 0.4316, 0.6584, 0.8056], ["Lu", 0.3354, 0.2037, 0.6514], ["O", 0.4171, 0.3297, 0.5263], ["O", 0.5918, 0.4479, 0.8203], ["O", 0.1839, 0.1302, 0.5545], ["O", 0.5562, 0.2835, 0.2371], ["O", 0.0886, 0.0156, 0.9451], ["Lu", 0.4267, 0.3703, 0.1305], ["Lu", 0.9467, 0.1422, 0.9821], ["Lu", 0.162, 0.882, 0.0598], ["Si", 0.4863, 0.3737, 0.8814], ["O", 0.5179, 0.9758, 0.8449], ["O", 0.5045, 0.5208, 0.2188], ["O", 0.2085, 0.3701, 0.6626], ["O", 0.0959, 0.9745, 0.7228], ["O", 0.4721, 0.7914, 0.2274], ["O", 0.5017, 0.6665, 0.4266], ["O", 0.8745, 0.1307, 0.6449], ["O", 0.3286, 0.3495, 0.2882], ["O", 0.0118, 0.8226, 0.1553], ["Lu", 0.1197, 0.7765, 0.3263], ["Lu", 0.732, 0.3799, 0.958], ["Lu", 0.0077, 0.0241, 0.5571], ["Si", 0.0044, 0.4325, 0.9895], ["O", 0.119, 0.4559, 0.9061], ["O", 0.5492, 0.2959, 0.9854], ["O", 0.0568, 0.1896, 0.8142], ["O", 0.1612, 0.5968, 0.6957], ["O", 0.6734, 0.054, 0.6987], ["O", 0.8401, 0.3814, 0.3625], ["Lu", 0.3863, 0.8318, 0.8822], ["Lu", 0.2813, 0.9955, 0.4561], ["O", 0.7703, 0.3083, 0.1279], ["O", 0.7022, 0.8428, 0.8218], ["Lu", 0.8934, 0.9659, 0.217], ["Si", 0.8692, 0.8038, 0.4918], ["Lu", 0.8113, 0.2402, 0.4916], ["Si", 0.2239, 0.5034, 0.6043], ["O", 0.9053, 0.4039, 0.8842], ["O", 0.4458, 0.2791, 0.7843], ["O", 0.0182, 0.3072, 0.0608], ["O", 0.5476, 0.0402, 0.0705]]}, "structure_after_r2scan": {"lattice_angstrom": [[11.226, -0.119, -0.277], [-0.119, 11.225, 0.192], [-0.277, 0.192, 11.666]], "sites_fractional": [["Lu", 0.594, 0.6767, 0.1434], ["Lu", 0.1861, 0.2062, 0.2039], ["O", 0.7366, 0.6093, 0.2798], ["Si", 0.7366, 0.1929, 0.7534], ["O", 0.7302, 0.2099, 0.887], ["O", 0.6591, 0.1792, 0.4519], ["O", 0.0156, 0.6085, 0.2787], ["Lu", 0.5497, 0.4379, 0.6272], ["O", 0.5362, 0.7634, 0.978], ["Si", 0.4182, 0.7502, 0.3445], ["Lu", 0.6896, 0.6485, 0.474], ["O", 0.3405, 0.9487, 0.0031], ["Si", 0.6283, 0.9375, 0.7442], ["Lu", 0.6785, 0.427, 0.2904], ["Lu", 0.4323, 0.1189, 0.9489], ["Lu", 0.9072, 0.2177, 0.2862], ["O", 0.3653, 0.5453, 0.5856], ["O", 0.0101, 0.1078, 0.1676], ["O", 0.9403, 0.1741, 0.4785], ["O", 0.225, 0.7412, 0.915], ["O", 0.7921, 0.0624, 0.274], ["Lu", 0.1266, 0.7962, 0.6472], ["Lu", 0.673, 0.9162, 0.9901], ["O", 0.3843, 0.4559, 0.947], ["Lu", 0.9672, 0.5221, 0.4259], ["O", 0.2284, 0.8834, 0.2052], ["O", 0.4142, 0.8566, 0.436], ["Lu", 0.6074, 0.9975, 0.4696], ["Si", 0.153, 0.0571, 0.8279], ["O", 0.6929, 0.5661, 0.0186], ["O", 0.3074, 0.8482, 0.6709], ["O", 0.0805, 0.2927, 0.3192], ["O", 0.289, 0.0919, 0.3286], ["O", 0.2928, 0.0803, 0.8081], ["Lu", 0.645, 0.1419, 0.1942], ["O", 0.7381, 0.8459, 0.4576], ["Lu", 0.4436, 0.7323, 0.6063], ["Lu", 0.8813, 0.6499, 0.1493], ["O", 0.7502, 0.8043, 0.1257], ["O", 0.5683, 0.8841, 0.6296], ["O", 0.6615, 0.4531, 0.4794], ["O", 0.9377, 0.506, 0.0502], ["Lu", 0.391, 0.982, 0.1867], ["Lu", 0.0253, 0.3524, 0.7508], ["O", 0.8362, 0.0146, 0.0143], ["O", 0.5261, 0.0471, 0.3083], ["O", 0.1705, 0.4867, 0.4694], ["Lu", 0.103, 0.2848, 0.4909], ["O", 0.9466, 0.8902, 0.5762], ["O", 0.1587, 0.8269, 0.4766], ["O", 0.9455, 0.8514, 0.3477], ["O", 0.972, 0.398, 0.5802], ["O", 0.4316, 0.0876, 0.5432], ["Lu", 0.2645, 0.5795, 0.8524], ["O", 0.889, 0.6765, 0.4982], ["Lu", 0.3621, 0.495, 0.3813], ["Lu", 0.4459, 0.2075, 0.3855], ["O", 0.3479, 0.1812, 0.0982], ["O", 0.6125, 0.6251, 0.6432], ["O", 0.6623, 0.2893, 0.6731], ["Lu", 0.6132, 0.6534, 0.852], ["O", 0.2953, 0.671, 0.3277], ["O", 0.4283, 0.6719, 0.7897], ["Lu", 0.3431, 0.2015, 0.6541], ["O", 0.4123, 0.3362, 0.5184], ["O", 0.5866, 0.4583, 0.8246], ["O", 0.1752, 0.1241, 0.5707], ["O", 0.5489, 0.2896, 0.2505], ["O", 0.1104, 0.0328, 0.9583], ["Lu", 0.4208, 0.3692, 0.1327], ["Lu", 0.9625, 0.1487, 0.9896], ["Lu", 0.1622, 0.8631, 0.0363], ["Si", 0.4874, 0.379, 0.8902], ["O", 0.5326, 0.9842, 0.8344], ["O", 0.497, 0.5208, 0.223], ["O", 0.2101, 0.37, 0.6651], ["O", 0.0951, 0.9512, 0.7504], ["O", 0.476, 0.7991, 0.2282], ["O", 0.5017, 0.6558, 0.4228], ["O", 0.8698, 0.2108, 0.7001], ["O", 0.3167, 0.3454, 0.2803], ["O", 0.009, 0.7974, 0.1246], ["Lu", 0.1191, 0.7676, 0.3042], ["Lu", 0.7463, 0.3819, 0.9892], ["Lu", 0.9824, 0.0679, 0.6286], ["Si", 0.0235, 0.4178, 0.9903], ["O", 0.1032, 0.4747, 0.8871], ["O", 0.5504, 0.3091, 0.0021], ["O", 0.076, 0.1744, 0.7887], ["O", 0.1671, 0.6013, 0.6778], ["O", 0.7099, 0.0544, 0.708], ["O", 0.8502, 0.3821, 0.3682], ["Lu", 0.384, 0.8456, 0.86], ["Lu", 0.2785, 0.981, 0.4823], ["O", 0.772, 0.3009, 0.1549], ["O", 0.7019, 0.8352, 0.8186], ["Lu", 0.8901, 0.9409, 0.1833], ["Si", 0.8823, 0.8236, 0.4671], ["Lu", 0.7883, 0.2926, 0.5274], ["Si", 0.2273, 0.5019, 0.6], ["O", 0.9226, 0.3389, 0.9112], ["O", 0.4342, 0.2789, 0.8042], ["O", 0.0933, 0.3137, 0.0615], ["O", 0.559, 0.0352, 0.0704]]}, "run_times": ["r²SCAN and HSE06 on the channel's crystal in our DFT code (4 atoms): 11 s on 16 vCPUs (Intel Xeon).", "melt, quench and vibrations of the glass with PET-MAD, 6 runs (104 atoms): 1,004 to 2,505 s each on 4 vCPUs (AMD EPYC, Intel Xeon).", "r²SCAN relaxation of the glass in our DFT code, 6 runs (104 atoms): 158 to 762 s each on 16 vCPUs (AMD EPYC, Intel Xeon).", "levels of the glass in our DFT code, once with HSE06 and twice with dielectric-dependent PBE0, 6 runs (104 atoms): 435 to 1,070 s each on 16 vCPUs (AMD EPYC, Intel Xeon).", "melt and quench of the insulator on the channel with PET-MAD, 10 runs (281 atoms): 891 to 1,695 s each on 16 vCPUs (AMD EPYC, Intel Xeon).", "r²SCAN relaxation of the stack in our DFT code, 10 runs (371 atoms): 471 to 1,704 s each on 16 vCPUs (Intel Xeon)."]}